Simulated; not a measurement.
{"formula": "Lu2CCl2", "space_group": "R-3m", "property": "spin–orbit splittings at the band edges", "method": {"name": "r²SCAN with spin–orbit coupling", "program": "dft", "known_error": "In our tests on 11 semiconductors with no atom heavier than tellurium, r²SCAN's split-off energies were typically 5% under the measured ones (in Carrier and Wei, arXiv:cond-mat/0403409), while its gaps are usually too narrow, and its spin splittings have had only one test against measurement (Sakano et al., arXiv:1205.3005)."}, "notes": ["The bands, and so the gap, were made self-consistent with spin–orbit coupling, with no atom moved.", "The crystal has an inversion, which with time reversal keeps every level twofold, so no band's spins are split.", "Coordinates of k are in the reciprocal axes of the conventional cell.", "The remaining notes are on the crystal's structure and ground state.", "The gap in r²SCAN+rVV10 is typically 20 to 30% too narrow, by our tests."], "values": {"r²SCAN_gap_without_the_coupling_eV": 1.19, "r²SCAN_gap_with_the_coupling_eV": 1.17, "valence_top_at": "Γ", "conduction_bottom_at": "zone-boundary point k = (0.5, 0, 0.5)", "valence_spin_splitting_meV": 0, "valence_spin_splitting_coefficient_α_eV_Å": 0, "conduction_spin_splitting_meV": 0, "conduction_spin_splitting_coefficient_α_eV_Å": 0}, "structure": {"cell": {"a": 3.577, "c": 27.098}, "sites": [["Lu", "6c", 0, 0, 0.3809], ["C", "3a", 0, 0, 0], ["Cl", "6c", 0, 0, 0.2223]], "relaxed_in": "r²SCAN+rVV10", "starting_structure": "a calculated one from the Materials Project"}, "ground_state": {"method": "r²SCAN+rVV10", "program": "dft", "energy_above_hull_meV_per_atom": 0, "magnetic_order": "none"}, "notes_on_the_results": {"notes": ["Without the coupling, neither edge is a threefold level that lies clear of the other bands, so no split-off energy is given."]}, "run_times": {"this_property": ["r²SCAN single point, 2 runs (5 atoms): 5 s (100 k-points) and 9 s (432 k-points) on 4 vCPUs (AMD EPYC).", "r²SCAN single point with band energies, 3 runs (5 atoms, 100 k-points): from 6 s (bands at 20 k-points) to 8 s (bands at 89 k-points) on 4 vCPUs (AMD EPYC), summing to 20 s.", "r²SCAN+SOC single point with band energies (5 atoms, 100 k-points, with a search for the band edges over many further k-points): 8 s on 16 vCPUs (AMD EPYC).", "Together these used 4.4 vCPU-minutes."]}}